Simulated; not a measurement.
{"formula": "La3As2O7Br", "space_group": "P4_2/mnm", "property": "Bader charges", "method": {"name": "r²SCAN, with Bader's analysis of the density", "program": "our DFT code", "known_error": "In our tests on over 100 crystals, our DFT code's and VASP's mean charges of an element differed by 0.01 e in the median, and by about 0.3 e at most, in perchlorates, where our DFT code's match a calculation with all the electrons."}, "notes": ["Sites are numbered by element in the order of the structure's list, and are given only where an element's atoms differ by 0.05 e or more.", "A Bader charge is not an oxidation state: in a salt it's usually smaller, and in an alloy it also counts how the atoms share the space.", "Our own script averages the atoms' charges, and gives any maximum of the density on a bond between two like atoms of a non-metal or metalloid to those atoms.", "The remaining notes are on the crystal's structure and ground state.", "The gap in r²SCAN is typically 20 to 30% too narrow, by our tests."], "structure": {"cell": {"a": 13.087, "c": 5.601}, "sites": [["La", "4f", 0.239, 0.239, 0], ["La", "8i", 0.0459, 0.6375, 0], ["As", "8i", 0.2867, 0.5288, 0], ["O", "4d", 0, 0.5, 0.25], ["O", "8i", 0.207, 0.4205, 0], ["O", "16k", 0.0931, 0.2806, 0.2645], ["Br", "4g", 0.1467, 0.8533, 0]], "relaxed_in": "r²SCAN", "starting_structure": "a calculated one from the Materials Project"}, "values": {"mean_charges_e": {"La": 2.2, "As": 1.72, "O": -1.33, "Br": -0.75}, "charges_of_unlike_sites_e": {"La1": 2.23, "La2": 2.18}, "mean_basin_volumes_Å3": {"La": 18.7, "As": 19.4, "O": 14.1, "Br": 37.0}}, "ground_state": {"method": "r²SCAN", "program": "our DFT code", "energy_above_hull_meV_per_atom": 0, "magnetic_order": "none"}, "notes_on_the_results": {"notes": ["The basins leave out 4% of the cell, where the density is under 0.001 electrons per bohr³."]}, "run_times": {"this_property": ["Our DFT code, r²SCAN single point with Bader charges (52 atoms, 63 k-points): 43 s on 16 vCPUs (AMD EPYC)."]}}